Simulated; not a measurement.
{"formula": "Cs2TaBr2Cl4", "space_group": "I4/mmm", "property": "magnetic ground state among collinear orders", "method": {"name": "r²SCAN+rVV10", "program": "dft", "known_error": "On insulators without a U in our tests, it told rightly whether a magnet has a net moment or is an antiferromagnet in 124 of 135, missed measured ordered moments by 0.4 μB on average, and gave an order to 9 of 22 that really have none. Its competing phases and elements may have used any of our builds. Put on one zero, their energies agreed within 0.13 meV per atom in nine of ten, but about one magnetic run in fifty ended in another state."}, "notes": ["The moments are spins alone, and a site's is that within a sphere whose radius is about 0.4 of its atom's shortest bond. That holds only a third to three quarters of a 4d or 5d ion's spin.", "The values with spin–orbit coupling rest on a further run, with no atom moved and the spins started along c. All the others leave it out.", "Without a U, the gap in r²SCAN+rVV10 of a compound with moments on an open d shell can be several times too narrow.", "The magnetic orders were compared without spin–orbit coupling, which is strong on Ta, and can change which is lowest."], "caution": "Some of these results are doubtful; see the notes after them.", "values": {"magnetic_order": "ferromagnetic", "kind_of_order_is_decided_in_this_method": false, "net_moment_μB_per_formula_unit": 1.0, "magnetisation_T": 0.041, "site_moments_μB": {"Ta": 0.55}, "with_spin_orbit": {"sizes_of_spin_moments_μB": {"Ta": 0.54}, "net_spin_moment_μB_per_formula_unit": 0.98}, "without_it_on_the_same_k_points": {"sizes_of_spin_moments_μB": {"Ta": 0.55}, "net_spin_moment_μB_per_formula_unit": 1.0}, "list_of_orders": [{"order": "spins opposed in none of the Ta–Ta pairs at 7.25 Å and all at 7.36 Å", "energy_meV_per_magnetic_atom": -5.6}, {"order": "spins opposed in all of the Ta–Ta pairs at 7.25 Å and none at 7.36 Å", "energy_meV_per_magnetic_atom": -5.5}, {"order": "spins opposed in half of the Ta–Ta pairs at 7.25 Å and half at 7.36 Å", "energy_meV_per_magnetic_atom": -3.0}, {"order": "parallel spins", "energy_meV_per_magnetic_atom": 0}]}, "structure": {"cell": {"a": 7.367, "c": 10.36}, "sites": [["Cs", "4d", 0, 0.5, 0.25], ["Ta", "2a", 0, 0, 0], ["Br", "4e", 0, 0, 0.2501], ["Cl", "8h", 0.2311, 0.2311, 0]], "relaxed_in": "r²SCAN+rVV10", "starting_structure": "a calculated one, made by putting other elements into a structure from the Materials Project or the Crystallography Open Database and relaxing it with the learned potential PET-OMat"}, "ground_state": {"method": "r²SCAN+rVV10", "program": "dft", "energy_above_hull_meV_per_atom": 0}, "notes_on_the_results": {"notes": ["By their coarse meshes of k-points, the list's energies can be several meV off.", "The crystal's relaxation began in space group Fmmm with 9 atoms in the primitive cell, and ended within 0.03 Å of the higher symmetry of space group I4/mmm.", "The magnetic order is undecided, since the lowest states are too close to rank with confidence. One of them has opposed spins and no net moment, and the values are for another.", "This is the lowest state found from six collinear starts. The list's distances and energies, per Ta, are from rougher runs with fewer k-points, on the structure to which parallel spins first relaxed. With the two compared states relaxed and with the full k-points, the best other state (spins opposed in half of the pairs at 7.25 Å and half at 7.36 Å) lies 0.6 meV per Ta higher. The gap depends on the order: in r²SCAN+rVV10 and on the same k-points, another state, with opposed spins and no net moment, has a gap that is 0.20 eV wider. The list leaves out further states, from +0.2 up.", "Parallel spins gain 11.7 meV per Ta by a distortion that changes the crystal's symmetry, to which an opposed order led, and the comparison allows for that.", "A distortion to a lower symmetry strains the crystal by up to 0.3% and shifts atoms by up to 0.02 Å, which is averaged out in the structure that is given."]}}